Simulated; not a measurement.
{"formula": "Sr3Al3NbSi2O14", "space_group": "P321", "property": "band gap under pressure", "method": {"name": "r²SCAN, from cells of slightly less and more volume with the shape and atoms relaxed, at 0 K", "program": "dft", "known_error": "In our tests of r²SCAN on nine mostly stiff crystals without moments, the gap's dE/d ln V was on average 1.0 eV from the measured one and its dE/dP 7 meV per GPa, though a soft crystal's error per GPa can be many times that."}, "notes": ["The remaining notes are on the crystal's structure and ground state.", "In a wide-gap oxide of Ti, V, Nb, Ta, Mo or W, the gap in r²SCAN is typically 0 to 15% below the measured edge of absorption, by our tests."], "values": {"gap_slope_with_pressure_meV_per_GPa": 26.2, "gap_slope_with_log_volume_eV": -2.77, "least_direct_gap_slope_with_log_volume_eV": -2.73, "hydrostatic_bulk_modulus_GPa": 106}, "structure": {"cell": {"a": 8.229, "c": 5.009}, "sites": [["Sr", "3e", 0.426, 0, 0], ["Al", "3f", 0.7421, 0, 0.5], ["Nb", "1a", 0, 0, 0], ["Si", "2d", "1/3", "2/3", 0.4708], ["O", "2d", "1/3", "2/3", 0.7897], ["O", "6g", 0.1026, 0.2231, 0.7632], ["O", "6g", 0.1649, 0.6938, 0.3412]], "relaxed_in": "r²SCAN", "starting_structure": "a calculated one from the Materials Cloud three-dimensional crystals database, as copied in the data set Massive Atomic Diversity"}, "ground_state": {"method": "r²SCAN", "program": "dft", "energy_above_hull_meV_per_atom": 0, "band_gap_eV": 4.52, "magnetic_order": "none"}, "notes_on_the_results": {"notes": ["With 2% less and more volume (steps of 0.02 in ln V), and the shape and atoms relaxed, the pressure changes by +2.20 and −2.03 GPa, which is a bulk modulus of 106 GPa. Each 1% of volume changes a by 0.39% and c by 0.23%.", "The r²SCAN gap changes by +54 meV when squeezed and by −57 meV when stretched, so dE/d ln V is −2.77 eV and dE/dP is 26.2 meV per GPa.", "The least direct gap changes by +53 meV when squeezed and by −57 meV when stretched, so its dE/d ln V is −2.73 eV and its dE/dP is 25.8 meV per GPa."]}, "run_times": {"this_property": ["r²SCAN relaxation in a fixed cell, 5 runs (23 atoms, 180 k-points): from 13 s (2 steps) to 25 s (5 steps) on 16 vCPUs (AMD EPYC), summing to 98 s.", "r²SCAN single point with band energies, 3 runs (23 atoms, 36 k-points, bands at 16 k-points): 18 to 20 s each on 4 vCPUs (AMD EPYC), summing to 58 s.", "Together these used 30 vCPU-minutes."]}}